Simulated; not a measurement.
{"formula": "Cs2HfF6", "space_group": "P-3m1", "property": "relaxed structure and ground state", "method": {"name": "r²SCAN+D3", "program": "dft", "in_general": "The crystal is relaxed with density functional theory in a plane-wave PAW code, using r²SCAN+D3, with spin. That is r²SCAN, a meta-GGA functional, with the D3(BJ) correction for dispersion forces. DFT starts from a learned potential's guess (PET-MAD or PET-OMat) where that lies near the starting structure, and from the starting structure too where the guess goes far. A few collinear magnetic orders are tried wherever a moment survives, and the relaxation keeps the starting symmetry unless such an order lowers it. All this is at 0 K, for perfectly ordered crystals, without zero-point energy, spin–orbit coupling or a Hubbard U. D3 adds an attraction between pairs of atoms, whose strength goes by their elements and their numbers of neighbours. It is used with Becke–Johnson damping and without its three-body term. D4 has one, but its pair terms differ too, since they depend on charges and have other fitted numbers. In the binding between layers, chains or molecules, that difference outweighed the triples in about half of 38 crystals that we compared. For some elements the pairs' strength can change abruptly with the number of neighbours, which put steps of up to 75 meV per atom in the energies of their measured crystals as we scaled the cells. Such steps turned up with Cr, Mn, Fe, Co, Ni, Ge, Mo, Tc, Ru, Pd, In, Sn, W, Re, Tl and Pb, though seldom with some of them."}, "structure": {"cell": {"a": 6.351, "c": 4.94}, "sites": [["Cs", "2d", "1/3", "2/3", 0.3013], ["Hf", "1a", 0, 0, 0], ["F", "6i", 0.1521, 0.8479, 0.7763]], "relaxed_in": "r²SCAN+D3", "starting_structure": "a measured one from the Crystallography Open Database", "before_relaxation": {"space_group": "P-3m1", "cell": {"a": 6.39, "c": 5}, "sites": [["Cs", "2d", "1/3", "2/3", 0.308], ["Hf", "1a", 0, 0, 0], ["F", "6i", 0.16, 0.84, 0.802]]}}, "values": {"volume_Å3_per_atom": 19.17, "density_g_per_cm3": 5.37, "formation_energy_eV_per_atom": -3.742, "band_gap_eV": 8.3, "least_direct_gap_eV": 8.3, "magnetic_order": "none"}, "measured": ["Measured at an unlisted temperature: a = 6.390 Å and c = 5.000 Å (Bode and Teufer, Zeitschrift für anorganische und allgemeine Chemie 283, 18, 1956; COD 1534289). The relaxed volume is 2.4% smaller. In the measured cell, the relaxed fractional coordinates put every atom within 0.16 Å of its measured place."], "notes_on_the_results": {"notes": ["Relaxed Cs₂HfF₆: space group P-3m1, 9 atoms in the primitive cell, 19.17 Å³ per atom, 5.37 g/cm³", "Neighbours: Cs has 12 F (3 at 3.08, 6 at 3.20 and 3 at 3.27 Å) [CsF₁₂ anticuboctahedron]. Hf has 6 F at 2.00 Å [HfF₆ octahedron]. F has 1 Hf at 2.00 Å and 4 Cs (1 at 3.08, 2 at 3.20 and 1 at 3.27 Å). The shortest Cs–Hf distance is 3.96 Å.", "DFT ends in this structure both from the starting structure and from a learned potential's guess.", "Formation energy: −3.742 eV per atom, from bcc Cs (space group Im-3m), hcp Hf (space group P6_3/mmc) and F₂ molecules.", "Magnetism: no moments survive from a start with parallel spins.", "Band gap (r²SCAN+D3): 8.30 eV, direct, at Γ. The valence bands are as high at a point near k = (0.06, 0.06, 0), to within 0.01 eV. Here k is in the reciprocal axes of the conventional cell."]}, "run_times": {"this_calculation": ["r²SCAN+D3 single point, 3 runs (9 atoms): from 4 s (243 k-points) to 9 s (60 k-points, spin-polarised) on 4 vCPUs (AMD EPYC), summing to 22 s.", "r²SCAN+D3 relaxation, 2 runs (9 atoms, 5 steps): 10 s (36 k-points) and 11 s (60 k-points) on 4 vCPUs (AMD EPYC).", "r²SCAN+D3 single point with band energies, 2 runs (9 atoms, 80 k-points): 3 s (bands at 15 k-points) and 6 s (bands at 68 k-points) on 4 vCPUs (AMD EPYC).", "s-dftd3, D3 dispersion energies at several volumes (9 atoms): 2 s on 4 vCPUs (Intel Xeon).", "Together these used 3.6 vCPU-minutes."]}}